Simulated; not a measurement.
{"formula": "Sr2B2O5", "space_group": "P2_1/c", "property": "relaxed structure and formation energy", "method": {"name": "r²SCAN", "program": "dft", "known_error": "On oxides and halides in our tests, it missed measured formation enthalpies by 0.07 eV per atom and volumes by 1% on average. Its competing phases and elements may have used any of our builds. Put on one zero, their energies agreed within 0.13 meV per atom in nine of ten, but about one magnetic run in fifty ended in another state."}, "notes": ["A learned potential took the relaxation's first steps, and DFT finished it. No distortion of lower symmetry was looked for, except any that an order of spins or orbitals brings, so the crystal may be unstable against one.", "The hull is built from a list of measured and predicted phases of these elements, in the same method. Most of those were relaxed by a learned potential and then loosely by DFT, which in a few left the potential's cell as it was.", "A label such as Sr1 counts that element's sites, in the structure's order.", "The formation energy is relative to fcc Sr (ferromagnetic in r²SCAN, unlike the real metal; the moments lower that metal by about 8 meV per Sr atom), α-rhombohedral B and O₂ molecules.", "The gap in r²SCAN is typically 20 to 30% too narrow, by our tests."], "caution": "Some of these results are doubtful; see the notes after them.", "values": {"formation_energy_eV_per_atom": -3.026, "energy_above_hull_meV_per_atom": 3, "cohesive_energy_eV_per_atom": 6.38, "band_gap_eV": 4.95, "gap_is_direct": true, "least_direct_gap_eV": 4.95, "density_g_per_cm3": 3.74, "volume_Å3_per_atom": 13.66, "magnetic_order": "none", "dimensions_of_bonding": 3, "is_polar": false, "nearest_neighbours_Å": {"B–O": 1.35, "Sr–O": 2.43}, "neighbours": {"Sr1": "7 O (6 at 2.46 to 2.58 and 1 at 3.02 Å) [1 more O at 3.53 Å]", "Sr2": "7 O at 2.43 to 2.74 Å", "B1 and B2": "3 O at 1.35 to 1.44 Å", "O1, O2, O4 and O5": "1 B at 1.35 to 1.36 Å and 3 Sr at 2.43 to 2.74 Å", "O3": "2 B at 1.42 and 1.44 Å (138° apart) and 2 Sr at 2.61 and 3.02 Å"}, "shortest_distances_of_other_pairs_Å": {"Sr–B": 2.93, "Sr–Sr": 3.75}, "lowest_mixture_of_other_formulas": [{"formula": "Sr3(BO3)2", "space_group": "R-3c", "share_of_atoms": 0.611, "formation_energy_eV_per_atom": -3.097, "structure_is_from": "the Materials Project"}, {"formula": "SrB2O4", "space_group": "P2_1/c", "share_of_atoms": 0.389, "formation_energy_eV_per_atom": -2.923, "structure_is_by_analogy": true}], "energy_above_that_mixture_meV_per_atom": 3}, "measured": ["Measured at an unlisted temperature: a = 7.719 Å, b = 5.341 Å, c = 11.873 Å and β = 92.71° (Lin, Journal of Solid State Chemistry, 1999; COD 1510800). The relaxed volume is 0.6% larger. In the measured cell, the relaxed fractional coordinates put every atom within 0.03 Å of its measured place.", "Measured: volume 13.58 Å³/atom (diffraction).", "Measured: volume 13.66 Å³/atom (295 K, diffraction).", "Measured: volume 13.56 Å³/atom (diffraction)."], "structure": {"cell": {"a": 7.768, "b": 5.337, "c": 11.877, "beta": 92.86}, "sites": [["Sr", "4e", 0.1186, 0.0459, 0.368], ["Sr", "4e", 0.376, 0.5883, 0.1604], ["B", "4e", 0.1602, 0.0451, 0.0837], ["B", "4e", 0.34, 0.5695, 0.4046], ["O", "4e", 0.0989, 0.5963, 0.6682], ["O", "4e", 0.1461, 0.2029, 0.5718], ["O", "4e", 0.2521, 0.6044, 0.5055], ["O", "4e", 0.3568, 0.1542, 0.8534], ["O", "4e", 0.3932, 0.7133, 0.8577]], "relaxed_in": "r²SCAN", "before_relaxation": {"source": "a measured one from the Crystallography Open Database", "space_group": "P2_1/c", "cell": {"a": 7.719, "b": 5.341, "c": 11.873, "beta": 92.71}, "sites": [["Sr", "4e", 0.1177, 0.0498, 0.3675], ["Sr", "4e", 0.3768, 0.5902, 0.1593], ["B", "4e", 0.161, 0.047, 0.0841], ["B", "4e", 0.34, 0.568, 0.405], ["O", "4e", 0.0987, 0.592, 0.6687], ["O", "4e", 0.1463, 0.198, 0.5721], ["O", "4e", 0.2537, 0.601, 0.5073], ["O", "4e", 0.3571, 0.151, 0.8517], ["O", "4e", 0.3929, 0.712, 0.8596]]}}, "notes_on_the_results": {"notes": ["Through its 7 O, Sr1 shares edges with 5 Sr and 1 B, and corners with 3 Sr and 6 B. Through its 7 O, Sr2 shares edges with 6 Sr and 2 B, and corners with 1 Sr and 4 B. Through its 3 O, B1 shares an edge with 1 Sr, and corners with 6 Sr and 1 B (B–O–B 138°). Through its 3 O, B2 shares edges with 2 Sr, and corners with 4 Sr and 1 B (B–O–B 138°).", "The SrB₂O₄ in the mixture lies 7 meV per atom below a measured form, which is in space group Pbcn (COD 2004652).", "Learned potentials relaxed some other structures of this formula and put them higher, and DFT didn't calculate them, so one may still be lower. The nearest is in space group P-1, and is estimated to lie about 10 meV per atom higher.", "The relaxed crystal is itself among the listed phases, one from the Materials Project, and the Materials Project or the COD lists a sample in its space group.", "No moments survive from a start with parallel spins.", "The band gap is direct, at Γ."]}, "run_times": {"relaxation_and_ground_state": ["The learned potential PET-MAD, first guess at the structure, which DFT may not use (36 atoms): 15 s on 4 vCPUs (AMD EPYC).", "r²SCAN single point, 2 runs (36 atoms): 15 s (24 k-points, spin-polarised) and 18 s (80 k-points) on 16 vCPUs (AMD EPYC).", "r²SCAN relaxation (36 atoms, 24 k-points, 5 steps): 8 s on 16 vCPUs (AMD EPYC).", "r²SCAN single point with band energies, 2 runs (36 atoms, 24 k-points): 5 s (bands at 5 k-points) and 20 s (bands at 72 k-points) on 16 vCPUs (AMD EPYC).", "Together these used 19 vCPU-minutes."]}}